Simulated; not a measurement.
{"formula": "Cs2La10Os2Br17", "space_group": "C2/m", "property": "relaxed structure and formation energy", "method": {"name": "r²SCAN+rVV10", "program": "dft", "known_error": "On compounds with a large volume per atom in our tests, it missed measured formation enthalpies by 0.06 eV per atom and volumes by 1.7% on average. Its competing phases and elements may have used any of our builds. Put on one zero, their energies agreed within 0.13 meV per atom in nine of ten, but about one magnetic run in fifty ended in another state."}, "notes": ["A learned potential took the relaxation's first steps, and DFT finished it. No distortion of lower symmetry was looked for, except any that an order of spins or orbitals brings, so the crystal may be unstable against one.", "The values with spin–orbit coupling rest on a further run, with no atom moved and the spins started along c. All the others leave it out.", "In our tests the cohesive energies of 22 transition metals missed by 0.4 eV per atom on average, and a compound carries its elements' errors in proportion.", "A label such as La1 counts that element's sites, in the structure's order.", "Our list of phases has no other structure of this formula, so none was compared.", "Its gap is called direct or indirect in the zone of the magnetic cell, which is twice as large as the crystal's primitive cell and folds its bands.", "r²SCAN+rVV10 can choose the wrong magnetic order, or give one to a crystal that really has none."], "caution": "Some of these results are doubtful; see the notes after them.", "values": {"formation_energy_eV_per_atom": -1.862, "energy_above_hull_meV_per_atom": 0, "cohesive_energy_eV_per_atom": 4.64, "band_gap_eV": 0.35, "gap_is_direct": true, "least_direct_gap_eV": 0.35, "density_g_per_cm3": 4.98, "volume_Å3_per_atom": 36.47, "magnetic_order": "antiferromagnetic", "kind_of_order_is_decided_in_this_method": false, "net_moment_μB_per_formula_unit": 0.0, "formation_energy_with_spin_orbit_eV_per_atom": -1.857, "band_gap_with_spin_orbit_eV": 0.32, "dimensions_of_bonding": 3, "is_polar": false, "nearest_neighbours_Å": {"La–Os": 2.75, "La–Br": 3.02, "Cs–Br": 3.87}, "neighbours": {"Cs": "12 Br at 3.87 to 4.36 Å [CsBr₁₂ cuboctahedron]", "La1": "2 Os at 2.86 and 3.02 Å, 4 Br (1 at 3.14, 2 at 3.15 and 1 at 3.25 Å) and 7 La at 3.97 to 4.12 Å", "La2": "1 Os at 2.75 Å, 5 Br at 3.04 to 3.17 Å and 2 La at 3.88 Å", "La3 and La4": "1 Os at 2.77 to 2.82 Å, 5 Br at 3.02 to 3.20 Å and 4 La at 3.88 to 4.09 Å", "Os": "6 La at 2.75 to 3.02 Å [octahedron]", "Br1": "4 La (2 at 3.07 and 2 at 3.14 Å)", "Br2": "3 La (1 at 3.07, 1 at 3.17 and 1 at 3.25 Å) and 2 Cs at 4.36 Å", "Br3": "3 La (1 at 3.06, 1 at 3.09 and 1 at 3.20 Å) and 2 Cs at 4.33 Å", "Br4 and Br5": "3 La at 3.02 to 3.17 Å and 1 Cs at 3.87 to 4.27 Å", "Br6": "2 La at 3.02 and 3.04 Å (80° apart) and 2 Cs at 4.02 and 4.08 Å"}, "lowest_mixture_of_other_formulas": [{"formula": "La6OsBr10", "space_group": "P-1", "share_of_atoms": 0.48, "formation_energy_eV_per_atom": -1.9, "structure_is_by_analogy": true}, {"formula": "Cs4La6OsBr13", "space_group": "P-1", "share_of_atoms": 0.387, "formation_energy_eV_per_atom": -1.926, "structure_is_by_analogy": true}, {"formula": "La3OsBr3", "space_group": "I4_132", "share_of_atoms": 0.132, "formation_energy_eV_per_atom": -1.483, "structure_is_by_analogy": true}, {"formula": "Os", "share_of_atoms": 0.001}], "energy_above_that_mixture_meV_per_atom": -9}, "structure": {"cell": {"a": 13.262, "b": 17.891, "c": 9.574, "beta": 95.5}, "sites": [["Cs", "4g", 0, 0.316, 0], ["La", "4i", 0.073, 0, 0.6977], ["La", "4i", 0.2114, 0, 0.1619], ["La", "4i", 0.3449, 0, 0.5572], ["La", "8j", 0.1458, 0.1547, 0.4221], ["Os", "4i", 0.1453, 0, 0.4253], ["Br", "2a", 0, 0, 0], ["Br", "4i", 0.2978, 0, 0.8649], ["Br", "4i", 0.4357, 0, 0.2714], ["Br", "8j", 0.0719, 0.1756, 0.718], ["Br", "8j", 0.1403, 0.3319, 0.4196], ["Br", "8j", 0.2176, 0.1689, 0.1338]], "relaxed_in": "r²SCAN+rVV10", "before_relaxation": {"source": "a guess, made by putting other elements into another crystal's structure, and relaxing or resizing it with learned potentials", "space_group": "C2/m", "cell": {"a": 13.701, "b": 18.02, "c": 9.766, "beta": 97.16}, "sites": [["Cs", "4g", 0, 0.2924, 0], ["La", "4i", 0.065, 0, 0.6959], ["La", "4i", 0.2157, 0, 0.159], ["La", "4i", 0.3448, 0, 0.5701], ["La", "8j", 0.1482, 0.1488, 0.4257], ["Os", "4i", 0.1498, 0, 0.427], ["Br", "2a", 0, 0, 0], ["Br", "4i", 0.2834, 0, 0.8606], ["Br", "4i", 0.4317, 0, 0.2914], ["Br", "8j", 0.0668, 0.1724, 0.7092], ["Br", "8j", 0.1447, 0.3301, 0.4112], ["Br", "8j", 0.2165, 0.1679, 0.1414]]}}, "notes_on_the_results": {"notes": ["The hull is built from a list of measured and predicted phases of these elements, in the same method. Most of those were relaxed by a learned potential and then loosely by DFT, which in a few left the potential's cell as it was. Unlike the crystal, the competing phases and elements weren't searched for opposed orders of spins that no one atom holds, which could lower some of them.", "The crystal's relaxation moved far from the starting structure.", "Through its 4 to 5 Br, each La shares edges with 1 to 2 La, and corners with 5 to 8 La (La–Br–La 78 to 180°). That count leaves out Cs and Os.", "The formation energy is relative to bcc Cs, double hcp La, hcp Os and solid Br₂.", "The magnetic order is undecided, since the lowest states are too close to rank with confidence. Each spin is spread over several atoms or lies between them. The spin density's absolute value adds up to 3.45 μB per formula unit, and the moments within atomic spheres, without their signs, to 1.11. The state that counts as parallel spins has a net moment of 3.00 μB per formula unit.", "Spin–orbit coupling changes the gap by at most a third, and on average narrows the direct gaps by under a third of the least one, so the bands are taken not to be inverted by it. Its band edges weren't searched for again with spin–orbit coupling, so its gap with that may be too wide.", "In r²SCAN+rVV10, a gap as narrow as this crystal's is often half the real one, or less."]}, "run_times": {"relaxation_and_ground_state": ["The learned potential PET-MAD, first guess at the structure, which DFT may not use (31 atoms): 14 s on 4 vCPUs (AMD EPYC).", "r²SCAN+rVV10 single point, 17 runs: from 12 s to 96 s (both of those: 31 atoms, 24 k-points, spin-polarised, light settings) on 16 vCPUs, summing to 13 min.", "r²SCAN+rVV10 relaxation, 8 runs (31 atoms): from 22 s (36 k-points, spin-polarised, 2 steps) to 5.3 min (36 k-points, spin-polarised, 11 steps) on 16 vCPUs, summing to 14 min.", "r²SCAN+rVV10 single point, 26 runs (spin-polarised): from 36 s (31 atoms, 8 k-points, light settings) to 10 min (62 atoms, 4 k-points, light settings) on 4 vCPUs (Intel Xeon), summing to 74 min.", "r²SCAN+rVV10 single point, 8 runs (spin-polarised): from 67 s (31 atoms, 36 k-points) to 10 min (62 atoms, 48 k-points) on 16 vCPUs (Intel Xeon), summing to 46 min.", "r²SCAN+rVV10 relaxation (62 atoms, 24 k-points, spin-polarised, 2 steps): 3.5 min on 16 vCPUs (Intel Xeon).", "r²SCAN+rVV10 single point with band energies, 3 runs (62 atoms, spin-polarised): from 5.3 min (8 k-points, bands at 13 k-points) to 11 min (24 k-points, bands at 67 k-points) on 16 vCPUs (Intel Xeon), summing to 24 min.", "r²SCAN+rVV10+SOC single point with band energies (62 atoms, 8 k-points, bands at 13 k-points): 2.4 h on 32 vCPUs (Intel Xeon).", "Together these used 110 vCPU-hours."]}}